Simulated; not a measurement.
{"formula": "Mn2O(PO4)", "space_group": "Pnma", "property": "band gap", "method": {"name": "HSE06, without phonons or spin–orbit coupling", "program": "dft", "known_error": "In our tests on 44 magnetic insulators of 3d metals, HSE06 missed the measured gap, mostly an edge of absorption, by 0.7 eV on average, and was usually too wide."}, "notes": ["The least direct gap is taken within one spin.", "HSE06's band edges were sought on its k-mesh, at points where the ground state's bands lie at or near their edges, and where its own levels pointed to a narrower gap. So a place that symmetry doesn't fix is usually taken from those bands, and is only rough.", "Coordinates of k are in the reciprocal axes of the conventional cell.", "The remaining notes are on the crystal's structure and ground state.", "r²SCAN+U can choose the wrong magnetic order, or give one to a crystal that really has none."], "caution": "The crystal's structure or ground state is in some doubt; see the notes after the results.", "structure": {"cell": {"a": 7.651, "b": 6.343, "c": 7.815}, "sites": [["Mn", "4a", 0, 0, 0], ["Mn", "4c", 0.1436, 0.25, 0.3234], ["P", "4c", 0.3647, 0.25, 0.8336], ["O", "4c", 0.0195, 0.25, 0.5483], ["O", "4c", 0.1906, 0.25, 0.9306], ["O", "4c", 0.408, 0.25, 0.391], ["O", "8d", 0.1322, 0.5519, 0.2154]], "relaxed_in": "r²SCAN+U (U = 1.7 eV on Mn)", "starting_structure": "a calculated one from the Materials Project"}, "values": {"band_gap_eV": 2.05, "gap_type": "indirect, but nearly direct", "valence_top_at": "near k = (0, 0.33, 0)", "conduction_bottom_at": "zone-boundary point k = (0, 0.5, 0.5)", "least_direct_gap_eV": 2.08, "least_direct_gap_at": "zone-boundary point k = (0, 0.5, 0.5)", "sizes_of_the_largest_moments_within_atomic_spheres_μB": {"Mn": 4.08}}, "ground_state": {"method": "r²SCAN+U", "program": "dft", "energy_above_hull_meV_per_atom": 1, "band_gap_eV": 0.82, "magnetic_order": "ferromagnetic", "kind_of_order_is_decided_in_this_method": false}, "notes_on_the_results": {"notes": ["Both edges belong to the majority spin.", "The remaining notes are on the crystal's structure and ground state.", "The magnetic order is undecided, since the lowest states are too close to rank with confidence.", "The gap depends on the order: in r²SCAN+U and on the same k-points, another state, with a net moment of 4.0 μB per formula unit, has a gap that is 0.35 eV wider."]}, "run_times": {"this_property": ["HSE06 single point with band energies (32 atoms, 24 k-points, bands at 8 k-points, spin-polarised): 1.7 min on 16 vCPUs (AMD EPYC)."]}}